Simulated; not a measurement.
{"formula": "C7H5ClN4", "space_group": "P-1", "property": "relaxed structure and formation energy", "method": {"name": "r²SCAN+rVV10", "program": "dft", "known_error": "On molecular and organic crystals with hydrogen in our tests, none with a Hubbard U, it put 14 formation energies 0.1 eV per atom below their measured enthalpies, and made volumes 5% too small, on average. Its competing phases and elements may have used any of our builds. Put on one zero, their energies agreed within 0.13 meV per atom in nine of ten, but about one magnetic run in fifty ended in another state."}, "notes": ["The hull is built from a list of measured and predicted phases of these elements, in the same method. Most of those were relaxed by a learned potential and then loosely by DFT, which in a few left the potential's cell as it was.", "The formation energy leaves out zero-point energy, which matters with so much hydrogen.", "The cohesive energy is relative to free atoms, and not to free molecules.", "An organic compound can lie far above the hull and still keep, since its bonds change only over high barriers.", "The groups are judged by their atoms' distances, and leave out bonds to metals.", "A label such as C1 counts that element's sites, in the structure's order.", "The formation energy is relative to graphite, H₂ molecules, N₂ molecules and Cl₂ molecules.", "Our list of phases has no other structure of this formula, so none was compared.", "In a crystal of molecules, the gap in r²SCAN+rVV10 was typically 35 to 45% narrower than by G₀W₀ in our tests."], "structure": {"cell": {"a": 5.614, "b": 6.177, "c": 11.011, "alpha": 81.87, "beta": 77.72, "gamma": 86.98}, "sites": [["C", "2i", 0.0234, 0.2549, 0.4631], ["C", "2i", 0.1106, 0.2766, 0.3359], ["C", "2i", 0.1164, 0.8088, 0.1544], ["C", "2i", 0.1192, 0.2051, 0.8692], ["C", "2i", 0.1979, 0.2425, 0.5378], ["C", "2i", 0.2716, 0.2246, 0.753], ["C", "2i", 0.3633, 0.2838, 0.2952], ["H", "2i", 0.0115, 0.711, 0.7289], ["H", "2i", 0.1697, 0.7515, 0.4957], ["H", "2i", 0.1696, 0.2024, 0.9585], ["H", "2i", 0.2885, 0.8272, 0.0882], ["H", "2i", 0.4668, 0.2379, 0.7224], ["N", "2i", 0.1132, 0.7972, 0.2758], ["N", "2i", 0.1262, 0.2227, 0.6684], ["N", "2i", 0.4361, 0.2502, 0.493], ["N", "2i", 0.4799, 0.729, 0.6305], ["Cl", "2i", 0.4888, 0.3149, 0.1361]], "relaxed_in": "r²SCAN+rVV10", "before_relaxation": {"source": "a measured one from the Crystallography Open Database", "space_group": "P-1", "cell": {"a": 5.684, "b": 6.526, "c": 11.13, "alpha": 83, "beta": 77.64, "gamma": 88.04}, "sites": [["C", "2i", 0.0181, 0.2549, 0.4601], ["C", "2i", 0.099, 0.2763, 0.3372], ["C", "2i", 0.1095, 0.8042, 0.1617], ["C", "2i", 0.123, 0.2034, 0.8579], ["C", "2i", 0.1906, 0.2444, 0.5326], ["C", "2i", 0.2684, 0.2202, 0.7444], ["C", "2i", 0.3479, 0.2818, 0.2934], ["H", "2i", 0.0064, 0.7129, 0.7167], ["H", "2i", 0.1456, 0.7525, 0.5046], ["H", "2i", 0.1689, 0.198, 0.9335], ["H", "2i", 0.2467, 0.8171, 0.0986], ["H", "2i", 0.4356, 0.2275, 0.7263], ["N", "2i", 0.1127, 0.791, 0.2806], ["N", "2i", 0.1247, 0.2243, 0.6616], ["N", "2i", 0.4248, 0.2514, 0.4874], ["N", "2i", 0.4934, 0.7294, 0.6368], ["Cl", "2i", 0.4689, 0.3098, 0.1357]]}}, "values": {"formation_energy_eV_per_atom": 0.108, "energy_above_hull_meV_per_atom": 396, "cohesive_energy_eV_per_atom": 4.96, "band_gap_eV": 3.1, "gap_is_direct": false, "least_direct_gap_eV": 3.27, "density_g_per_cm3": 1.62, "volume_Å3_per_atom": 10.86, "magnetic_order": "none", "covalent_groups_of_non_metals_per_formula_unit": {"C7H5ClN4": 1}, "dimensions_of_bonding": 0, "is_polar": false, "nearest_neighbours_Å": {"C–H": 1.08, "C–N": 1.32, "N–N": 1.33, "C–Cl": 1.73}, "neighbours": {"C1, C2 and C4": "1 H at 1.08 Å and 2 C at 1.37 to 1.41 Å (C–C–C 105 to 116°)", "C3 and C6": "1 H at 1.08 Å, 1 N at 1.32 to 1.36 Å and 1 C at 1.37 to 1.41 Å (N–C–C 106 to 112°)", "C5": "2 N at 1.32 and 1.40 Å and 1 C at 1.40 Å", "C7": "1 N at 1.32 Å, 1 C at 1.40 Å (N–C–C 125°) and 1 Cl at 1.73 Å", "H1, H2, H3, H4 and H5": "1 C at 1.08 Å", "N1, N3 and N4": "1 C at 1.32 Å and 1 N at 1.33 to 1.36 Å (C–N–N 104 to 119°)", "N2": "1 N at 1.36 Å and 2 C at 1.36 and 1.40 Å", "Cl": "1 C at 1.73 Å"}, "lowest_mixture_of_other_formulas": [{"formula": "C", "share_of_atoms": 0.382}, {"formula": "NH4Cl", "space_group": "P-43m", "share_of_atoms": 0.353, "formation_energy_eV_per_atom": -0.706, "structure_is_from": "the Materials Project"}, {"formula": "C3H6N6", "space_group": "P2_1/c", "share_of_atoms": 0.147, "formation_energy_eV_per_atom": -0.23}, {"formula": "N2", "space_group": "P4_2/mnm", "share_of_atoms": 0.118, "formation_energy_eV_per_atom": -0.047, "structure_is_from": "the Materials Project"}], "energy_above_that_mixture_meV_per_atom": 396}, "measured": ["Measured at an unlisted temperature: a = 5.684 Å, b = 6.526 Å, c = 11.130 Å, α = 83.00°, β = 77.64° and γ = 88.04° (Ather et al., Acta Crystallographica E, 2010; COD 2227104). The relaxed volume is 7.8% smaller. In the measured cell, the relaxed fractional coordinates put every atom but H within 0.13 Å of its measured place, and every H within 0.29 Å. A measured place of H is often rough, above all where it was found with X-rays, which hardly see H and put it too near the atom that it is bonded to.", "Measured: volume 11.77 Å³/atom (296 K, diffraction)."], "notes_on_the_results": {"notes": ["DFT reaches this structure both by itself and after a learned potential has taken the relaxation's first steps. No distortion of lower symmetry was looked for, except any that an order of spins or orbitals brings, so the crystal may be unstable against one.", "Its volume ends 8% smaller than in the measured structure from which it began. The calculation leaves out thermal and zero-point expansion.", "The strongest bonds, judged by their lengths, form separate C₇H₅N₄Cl groups, and the shortest contact between those is H–N at 2.24 Å. Between atoms other than H it is C–N at 3.12 Å.", "No moments survive from a start with parallel spins.", "The band gap is indirect, from Γ to the zone-boundary point k = (0.5, 0, 0). The least direct gap lies at a point near k = (0.31, 0.12, 0.21). Here k is in the reciprocal axes of the conventional cell."]}, "run_times": {"relaxation_and_ground_state": ["The learned potential PET-MAD, first guess at the structure, which DFT may not use (34 atoms): 24 s on 4 vCPUs (AMD EPYC).", "r²SCAN+rVV10 single point, 2 runs (34 atoms, 24 k-points, spin-polarised): 9 to 10 s each on 16 vCPUs (AMD EPYC).", "r²SCAN+rVV10 relaxation, 5 runs (34 atoms): from 7 s (24 k-points, 2 steps) to 21 s (24 k-points, 17 steps) on 16 vCPUs (AMD EPYC), summing to 63 s.", "r²SCAN+rVV10 single point with band energies, 3 runs (34 atoms, 24 k-points): from 7 s (bands at 45 k-points) to 15 s (bands at 107 k-points) on 16 vCPUs, summing to 29 s.", "Together these used 31 vCPU-minutes."]}}